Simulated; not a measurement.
{"formula": "Ca2SiO4", "space_group": "Pnma", "property": "relaxed structure and formation energy", "method": {"name": "r²SCAN", "program": "dft", "known_error": "On oxides and halides in our tests, it missed measured formation enthalpies by 0.07 eV per atom and volumes by 1% on average. Its competing phases and elements may have used one too. Put on one zero, their energies agreed within 0.13 meV per atom in nine of ten, but about one magnetic run in fifty ended in another state."}, "notes": ["A learned potential took the relaxation's first steps, and DFT finished it. No distortion of lower symmetry was looked for, except any that an order of spins or orbitals brings, so the crystal may be unstable against one.", "The hull is built from a list of measured and predicted phases of these elements, in the same method. Most of those were relaxed by a learned potential and then loosely by DFT, which in a few left the potential's cell as it was.", "A label such as Ca1 counts that element's sites, in the structure's order.", "The formation energy is relative to fcc Ca, diamond Si and O₂ molecules.", "The gap in r²SCAN is typically 20 to 30% too narrow, by our tests."], "values": {"formation_energy_eV_per_atom": -3.327, "energy_above_hull_meV_per_atom": 0, "cohesive_energy_eV_per_atom": 6.21, "band_gap_eV": 4.8, "gap_is_direct": false, "least_direct_gap_eV": 4.93, "density_g_per_cm3": 2.98, "volume_Å3_per_atom": 13.71, "magnetic_order": "none", "dimensions_of_bonding": 3, "is_polar": false, "nearest_neighbours_Å": {"Si–O": 1.63, "Ca–O": 2.29}, "neighbours": {"Ca1": "6 O (2 at 2.30, 2 at 2.36 and 2 at 2.39 Å) [CaO₆ octahedron, angles 68 to 112°]", "Ca2": "6 O at 2.29 to 2.44 Å", "Si": "4 O (1 at 1.63, 2 at 1.64 and 1 at 1.66 Å) [SiO₄ tetrahedron, angles 105 to 114°]", "O1": "1 Si at 1.66 Å and 3 Ca (1 at 2.29 and 2 at 2.30 Å)", "O2": "1 Si at 1.63 Å and 3 Ca (2 at 2.36 and 1 at 2.44 Å)", "O3": "1 Si at 1.64 Å and 3 Ca (1 at 2.37, 1 at 2.39 and 1 at 2.43 Å)"}, "shortest_distances_of_other_pairs_Å": {"Ca–Si": 2.95, "Ca–Ca": 3.37}, "lowest_mixture_of_other_formulas": [{"formula": "Ca8Si5O18", "space_group": "Pbcn", "share_of_atoms": 0.633, "formation_energy_eV_per_atom": -3.312, "structure_is_from": "the Materials Project"}, {"formula": "Ca3SiO5", "space_group": "P-1", "share_of_atoms": 0.367, "formation_energy_eV_per_atom": -3.287, "structure_is_from": "the Materials Project"}], "energy_above_that_mixture_meV_per_atom": -24}, "measured": ["Measured at an unlisted temperature: a = 11.224 Å, b = 6.778 Å and c = 5.081 Å (Udagawa et al., Cement and Concrete Research, 1980; COD 9014595). The relaxed volume is 0.7% smaller. In the measured cell, the relaxed fractional coordinates put every atom within 0.02 Å of its measured place.", "The measured enthalpy of formation is −3.429 eV per atom, at 298 K, by oxide melt solution calorimetry, taken here to be of the form with space group Pnma (Grevel et al., Cement and Concrete Research, 2022).", "The measured heat capacity is 18.13 J/(K·mol of atoms), at 298 K (assessed by Robie and Hemingway, U.S. Geological Survey Bulletin 2131, 1995).", "The measured standard entropy is 17.21 J/(K·mol of atoms), at 298 K (assessed by Robie and Hemingway, U.S. Geological Survey Bulletin 2131, 1995).", "A measured enthalpy of formation is usually for about 298 K, and from the elements in their standard states. It includes zero-point motion and the heat that the compound and its elements take up from 0 K, which a calculated formation energy leaves out.", "Measured: density 2.969 g/cm³ (olivine, from X-ray cell).", "Measured: density 2.969 g/cm³ (olivine, X-ray cell).", "Measured: density 2.974 g/cm³ (γ (calico-olivine), neutron powder diffraction).", "Measured: formation enthalpy -554 kcal/mol (γ, 298 K).", "Measured: formation enthalpy -546.2 kcal/mol (γ, 298 K).", "Measured: formation enthalpy -539 kcal/mol, or -3.339 eV/atom (γ, single crystal, 298 K).", "Measured: volume 13.72 Å³/atom (diffraction).", "Measured: volume 13.81 Å³/atom (diffraction)."], "structure": {"cell": {"a": 11.206, "b": 6.748, "c": 5.075}, "sites": [["Ca", "4a", 0, 0, 0], ["Ca", "4c", 0.2193, 0.25, 0.4903], ["Si", "4c", 0.4036, 0.25, 0.9272], ["O", "4c", 0.0391, 0.25, 0.7028], ["O", "4c", 0.4073, 0.25, 0.2475], ["O", "8d", 0.1623, 0.5555, 0.297]], "relaxed_in": "r²SCAN", "before_relaxation": {"source": "a measured one from the Crystallography Open Database", "space_group": "Pnma", "cell": {"a": 11.224, "b": 6.778, "c": 5.081}, "sites": [["Ca", "4a", 0, 0, 0], ["Ca", "4c", 0.2191, 0.25, 0.4901], ["Si", "4c", 0.4034, 0.25, 0.9275], ["O", "4c", 0.0384, 0.25, 0.7026], ["O", "4c", 0.4063, 0.25, 0.2457], ["O", "8d", 0.1624, 0.5575, 0.2985]]}}, "notes_on_the_results": {"notes": ["Through its 6 O, Ca1 shares edges with 4 Ca and 2 Si, and corners with 4 Ca (Ca–O–Ca 109 to 118°) and 2 Si. Through its 6 O, Ca2 shares edges with 2 Ca and 1 Si, and corners with 8 Ca (Ca–O–Ca 109 to 126°) and 4 Si. Through its 4 O, Si shares edges with 3 Ca, and corners with 6 Ca.", "Another structure of this formula, one from the Materials Project in space group P2_1/c, lies 7 meV per atom above the crystal.", "The relaxed crystal is itself among the listed phases, one from the Materials Project, and the Materials Project or the COD lists a sample in its space group.", "No moments survive from a start with parallel spins.", "The band gap is indirect, from a point near k = (0, 0, 0.38) to Γ. The least direct gap lies at Γ. Here k is in the reciprocal axes of the conventional cell."]}, "run_times": {"relaxation_and_ground_state": ["r²SCAN single point, 2 runs (28 atoms): 15 s (24 k-points, spin-polarised) and 25 s (108 k-points) on 4 vCPUs (Intel Xeon 6975P-C).", "r²SCAN relaxation (28 atoms, 24 k-points, 4 steps): 25 s on 4 vCPUs (Intel Xeon Platinum 8488C).", "r²SCAN single point with band energies, 2 runs (28 atoms, 24 k-points): 17 s (bands at 25 k-points) and 29 s (bands at 64 k-points) on 4 vCPUs.", "Together these used 7.4 vCPU-minutes."]}}